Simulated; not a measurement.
{"formula": "K2FeNp3O12", "space_group": "C2/m", "property": "refractive index and optical absorption", "method": {"name": "r²SCAN by independent particles, moved to HSE06's gap, without excitons, local fields, phonons or spin–orbit coupling", "program": "dft", "known_error": "We have no test on magnets, and in our tests on 54 other crystals with direct gaps over 1.2 eV, it missed the refractive index measured below the gap by 3% on average."}, "notes": ["Spin–orbit coupling, which is left out, splits a partly filled f shell, and may change the gap and this spectrum markedly.", "The onsets share the error of HSE06's gap. We have no test on such magnets, and in our tests on four magnetic dioxides of actinides HSE06 missed the measured gap by 0.3 eV on average.", "Coordinates of k are in the reciprocal axes of the conventional cell.", "The remaining notes are on the crystal's structure and ground state.", "A partly filled 5f shell has several states in r²SCAN, and a calculation can end in one that is up to 0.1 eV per atom above the lowest, with another gap and another ranking of the magnetic orders. An order of the 5f electrons can distort a crystal far more here than it really does: in our tests it strained a cubic one by 3.5%.", "The ground state's moments on neptunium are the spins alone, without the orbital moments that spin–orbit coupling brings. The real moments on neptunium, and their order, may be quite different, or they may vanish.", "r²SCAN puts the filled 5f levels of neptunium too high and the empty ones too low, so the real gap may be much wider than r²SCAN's, as it was by 1.5 to 2 eV in our tests of three dioxides.", "With spin–orbit coupling a gap in r²SCAN is usually too narrow, so it needn't be nearer the real one than the gap without.", "r²SCAN can choose the wrong magnetic order, or give one to a crystal that really has none."], "caution": "Some of these results are doubtful; see the notes after them.", "values": {"refractive_index_at_long_wavelengths": 2.06, "electronic_permittivity": 4.23, "refractive_index_at_589_nm": 2.14, "refractive_index_at_589_nm_by_polarisation": {"along b": 2.13, "nearly perpendicular to the ab plane": 2.14, "at 5° from a": 2.16}, "birefringence_at_long_wavelengths": 0.04, "birefringence_at_589_nm": 0.032, "abbe_number": null, "onset_of_direct_absorption_at_1_per_μm_eV": 2.74, "onset_above_band_gap_eV": 0.0, "onset_of_direct_absorption_at_10_per_μm_eV": 4.08, "direct_absorption_at_589_nm_per_μm": 0, "efficiency_of_an_ideal_solar_cell_0.5_μm_thick_by_direct_absorption_percent": 2.6}, "structure": {"cell": {"a": 12.464, "b": 7.766, "c": 7.414, "beta": 120.89}, "sites": [["K", "4i", 0.3915, 0, 0.6845], ["Fe", "2a", 0, 0, 0], ["Np", "2c", 0, 0, 0.5], ["Np", "4e", 0.25, 0.25, 0], ["O", "4i", 0.0575, 0, 0.3059], ["O", "4i", 0.3277, 0, 0.0607], ["O", "8j", 0.1232, 0.1839, 0.0609], ["O", "8j", 0.1273, 0.1896, 0.6724]], "relaxed_in": "r²SCAN", "starting_structure": "a calculated one from the Alexandria database"}, "ground_state": {"method": "r²SCAN", "program": "dft", "energy_above_hull_meV_per_atom": 84, "magnetic_order": "ferromagnetic"}, "notes_on_the_results": {"notes": ["Every transition is moved up by 2.06 eV, which makes the least direct gap 2.74 eV, as in HSE06. That is also its band gap, to within 0.02 eV.", "The transition across r²SCAN's least direct gap, at the zone-boundary point k = (1, 0, 0), is forbidden or nearly so: its Kane energy 2|p|²/m is under 0.01 eV. The first transition at that point whose mean Kane energy is 1 eV or more lies 1.64 eV higher.", "Some polarisation reaches 1 per μm at 2.74 eV, but from 2.87 to 3.59 eV none does, and only at 3.96 eV do they all. The first polarisation lies along b and the last along c, 90° apart. In between, the strongest absorption falls back to 0.00 per μm, at 2.93 eV.", "Up to 10 eV, the mean ε₂, smoothed by 0.1 eV, has peaks of 4.5 at 5.3 eV and 4.6 at 7.4 eV.", "The mean index rises by 0.0749 from 656 to 486 nm, for an Abbe number of 15.2, which doesn't count, since the crystal absorbs at or near those wavelengths.", "Sunlight (AM1.5G) offers 3.7 mA/cm² above the band gap of 2.73 eV, of which a film 500 nm thick on a mirror, with no reflection at its front, absorbs 1.2. With only the radiative loss of a perfect absorber with that gap, a film's efficiency would be 2.6%. That is as uncertain as the absorption near the edge.", "The shift exceeds the gap that it corrects, so the strength of the absorption near the edge is uncertain. Where that absorption is strong, the index is uncertain too, even at long wavelengths. In a magnet one shift for all transitions is crude, and those within an ion's own shell, which colour many such crystals, are missing. With Np, spin–orbit coupling could lower the edge by anything from almost nothing to about 1.2 eV, and no value from this spectrum is corrected for that. If p, d or f levels of Np form a band edge, spin–orbit coupling mixes them, which can brighten a weak or forbidden transition, though not one that parity forbids, and can shrink the spread between polarisations. r²SCAN misplaces the f levels of Np, so the transitions from or to them are unreliable.", "A weaker band lies below the main absorption, and the onset at 1 per μm may be either's.", "The remaining notes are on the crystal's structure and ground state.", "The crystal's relaxation began in space group R-3m with 18 atoms in the primitive cell, and didn't keep that symmetry."]}, "run_times": {"this_property": ["HSE06 single point with band energies, 2 runs (18 atoms, 3×3×3 k-mesh, bands at 5 k-points, spin-polarised): 4.8 to 5.0 min each on 16 vCPUs.", "PBEsol+U single point, 2 runs (18 atoms, 2×2×2 k-mesh, spin-polarised): 36 to 39 s each on 4 vCPUs (Intel Xeon).", "PBEsol+U search for the lowest filling of the orbitals (18 atoms, 2×2×2 k-mesh, spin-polarised, light settings): 5.5 min on 4 vCPUs (Intel Xeon).", "r²SCAN single point with independent-particle optics, 2 runs (18 atoms, 5×5×5 k-mesh, spin-polarised): 76 s (1 k-point for the optics, 66 empty bands) and 13 min (103 empty bands, k·p interpolation between the k-points) on 16 vCPUs (Intel Xeon).", "Together these used 6.8 vCPU-hours."]}}